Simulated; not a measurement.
{"formula": "Ni2SbSe2", "space_group": "P6_3/mmc", "property": "one free layer's structure and bands, and the energy to peel it off the crystal", "method": {"name": "r²SCAN+rVV10", "program": "dft", "known_error": "In our tests its exfoliation energies lay within the wide scatter of measurements for three crystals and 35% under the one measurement for a fourth, and of gapless layers only graphene has been compared, whose work function it put 0.3 eV too low."}, "notes": ["The layer's values leave out spin–orbit coupling.", "The shortest contact between the crystal's layers is Se–Se.", "The layer was relaxed with about 14 Å of vacuum between its images, keeping its symmetry, and wasn't tested for distortions or unstable vibrations. Its cell is converged to about 0.3% by its stress, with any steps made between relaxations in fixed cells.", "The space group and the ground state are the bulk crystal's, as are the sizes of the errors in the later notes, though their warnings about the method hold for the layer too."], "values": {"exfoliation_energy_meV_per_Å2": 33.0, "exfoliation_energy_meV_per_atom": 80, "layer_band_gap_eV": 0.0, "layer_states_at_fermi_level_per_eV_per_atom": 0.38, "layer_work_function_eV": 5.58, "layer_magnetic_order": "none", "layer_thickness_between_outermost_nuclei_Å": 4.9, "layer_strain_when_freed_percent": -0.8, "layer_spacing_in_the_crystal_Å": 7.48, "shortest_contact_between_layers_Å": 3.41}, "structure": {"free_layer": {"layer_group_in_its_standard_setting": "p-6m2", "cell": {"a": 3.706, "b": 3.706, "gamma": 120.0}, "columns": ["element", "x", "y", "height_Å"], "atoms": [["Ni", 0.6667, 0.3333, -1.368], ["Ni", 0.6667, 0.3333, 1.368], ["Sb", 0.3333, 0.6667, 0.0], ["Se", 0.0, 0.0, -2.451], ["Se", 0.0, 0.0, 2.451]], "relaxed_in": "r²SCAN+rVV10"}, "bulk_crystal": {"cell": {"a": 3.734, "c": 14.951}, "sites": [["Ni", "4e", 0, 0, 0.1591], ["Sb", "2c", "1/3", "2/3", 0.25], ["Se", "4f", "1/3", "2/3", 0.5884]], "relaxed_in": "r²SCAN+rVV10", "starting_structure": "a calculated one from the Alexandria database"}}, "ground_state": {"method": "r²SCAN+rVV10", "program": "dft", "energy_above_hull_meV_per_atom": 29, "magnetic_order": "none"}, "run_times": {"this_property": ["r²SCAN+rVV10 single point, 5 runs (10 atoms, 1,125 k-points): 9 to 47 s each on 16 vCPUs (Intel Xeon), summing to 2.3 min.", "r²SCAN+rVV10 single point, 4 runs (5 atoms, 225 k-points, cell with vacuum): from 12 s to 37 s (spin-polarised) on 4 vCPUs (Intel Xeon), summing to 84 s.", "r²SCAN+rVV10 relaxation in a fixed cell, 3 runs (5 atoms, 225 k-points, cell with vacuum, 4 steps): 12 to 15 s each on 4 vCPUs (Intel Xeon), summing to 40 s.", "r²SCAN+rVV10 single point with band energies (5 atoms, 225 k-points, bands at 108 k-points, cell with vacuum): 20 s on 4 vCPUs (Intel Xeon).", "Together these used 46 vCPU-minutes."]}}